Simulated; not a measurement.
{"formula": "C7H4CuNS2", "space_group": "I-4", "property": "effective masses", "method": {"name": "r²SCAN+rVV10 without spin–orbit coupling or phonons, as the bare bands' conductivity masses, averaged over each edge's carriers at 300 K", "program": "The DFT code and BoltzTraP2 26.3.1"}, "notes": ["A carrier's mass is the harmonic mean over directions.", "The distance to the next band is the least at one k-point, among the states within 0.1 eV of the edge.", "A density-of-states mass gives the effective density of states at 300 K, and can lie under the conductivity mass where a band isn't parabolic.", "Values are capped at 50 mₑ. A heavier mass is only rough, and the interpolation's noise can make it far too light.", "Coordinates of k are in the reciprocal axes of the conventional cell.", "The remaining notes are on the crystal's structure and ground state.", "r²SCAN+rVV10 puts Cu's and Ag's filled d levels too high, so such a compound's gap is typically 0.6 to 1.1 eV too narrow, and can close."], "values": {"electron_mass_mₑ": 6.9, "electron_masses_by_direction_mₑ": {"in the ab plane": 8.7, "along c": 4.9}, "electron_density_of_states_mass_mₑ": 7.3, "effective_density_of_conduction_states_at_300_K_per_cm3": 4.9e+20, "conduction_bottom_at": "zone-boundary point k = (0.5, 0.5, 0)", "distance_to_the_next_conduction_band_eV": 0.01, "hole_mass_mₑ": "over 50", "hole_masses_by_direction_mₑ": {"in the ab plane": "over 50", "along c": 41}, "hole_density_of_states_mass_mₑ": 14, "effective_density_of_valence_states_at_300_K_per_cm3": 1.3e+21, "valence_top_at": "Γ", "distance_to_the_next_valence_band_eV": 0.28}, "structure": {"cell": {"a": 10.546, "c": 13.413}, "sites": [["N", "8g", 0.0695, 0.1322, 0.3226], ["H", "8g", 0.0334, 0.3625, 0.979], ["H", "8g", 0.1166, 0.7006, 0.2733], ["H", "8g", 0.1258, 0.5908, 0.1086], ["H", "8g", 0.2006, 0.2022, 0.0072], ["Cu", "8g", 0.0362, 0.865, 0.4444], ["C", "8g", 0.0369, 0.3121, 0.0493], ["C", "8g", 0.0491, 0.7215, 0.2146], ["C", "8g", 0.0531, 0.6611, 0.1231], ["C", "8g", 0.0479, 0.1917, 0.2325], ["C", "8g", 0.0592, 0.8291, 0.6805], ["C", "8g", 0.1321, 0.2232, 0.065], ["C", "8g", 0.1373, 0.1636, 0.1576], ["S", "8g", 0.0342, 0.2247, 0.5827], ["S", "8g", 0.0575, 0.7519, 0.795]], "relaxed_in": "r²SCAN+rVV10", "starting_structure": "a measured one from the Crystallography Open Database"}, "ground_state": {"method": "r²SCAN+rVV10", "program": "dft", "energy_above_hull_meV_per_atom": 215, "magnetic_order": "none"}, "notes_on_the_results": {"notes": ["Holes, whose edge lies at Γ: 66 mₑ in the ab plane and 40.9 along c, with a harmonic mean of 55. Their density-of-states mass, with all bands and valleys, is 13.8 mₑ. At the edge's own wavevector, the next band lies 0.28 eV lower. Among the states within 0.1 eV of the edge, that vertical distance is no smaller.", "The remaining notes are on the crystal's structure and ground state.", "Its volume ends 6% smaller than in the measured structure from which it began. The calculation leaves out thermal and zero-point expansion."], "on_the_method": {"known_error": "We have no test on crystals of molecules or on bands as narrow as its electrons' and holes', whose masses depend strongly on the functional, and whose real carriers often hop as small polarons."}}, "run_times": {"this_property": ["r²SCAN+rVV10 single point with band energies, 5 runs (60 atoms, 16 k-points): from 10 s (bands at 14 k-points) to 7.0 min (bands at 320 k-points) on 16 vCPUs, summing to 15 min.", "BoltzTraP2, band interpolation and Boltzmann transport (60 atoms, 8 bands, 215 irreducible k-points): 3 s on 4 vCPUs (AMD EPYC).", "Together these used 4.1 vCPU-hours."]}}